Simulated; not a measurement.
{"formula": "AlN", "space_group": "F-43m", "property": "Bader charges", "method": {"name": "r²SCAN, with Bader's analysis of the density", "program": "our DFT code", "known_error": "In our tests on over 100 crystals, our DFT code's and VASP's mean charges of an element differed by 0.01 e in the median, and by about 0.3 e at most, in perchlorates, where our DFT code's match a calculation with all the electrons."}, "notes": ["A Bader charge is not an oxidation state: in a salt it's usually smaller, and in an alloy it also counts how the atoms share the space.", "Our own script averages the atoms' charges, and gives any maximum of the density on a bond between two like atoms of a non-metal or metalloid to those atoms.", "The remaining notes are on the crystal's structure and ground state.", "The gap in r²SCAN is typically 20 to 30% too narrow, by our tests."], "caution": "The crystal's structure or ground state is in some doubt; see the notes after the results.", "values": {"mean_charges_e": {"Al": 2.48, "N": -2.48}, "mean_basin_volumes_Å3": {"Al": 3.8, "N": 17.1}}, "structure": {"cell": {"a": 4.37}, "sites": [["Al", "4a", 0, 0, 0], ["N", "4c", 0.25, 0.25, 0.25]], "relaxed_in": "r²SCAN", "starting_structure": "a calculated one from the Materials Cloud three-dimensional crystals database, as copied in the data set Massive Atomic Diversity"}, "ground_state": {"method": "r²SCAN", "program": "our DFT code", "energy_above_hull_meV_per_atom": 24, "magnetic_order": "none"}, "notes_on_the_results": {"notes": ["The remaining notes are on the crystal's structure and ground state.", "The crystal lies 24 meV per atom above another structure of this formula, a measured one (COD 9008860) in space group P6_3mc."]}, "run_times": {"this_property": ["Our DFT code, r²SCAN single point with Bader charges (2 atoms, 12×12×12 k-mesh): 4 s on 4 vCPUs (Intel Xeon)."]}}